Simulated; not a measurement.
{"material": "amorphous Mg₀.₇Ta₀.₃O₁.₄₅ on monolayer MoS₂", "family": "amorphous insulators on monolayer channels", "design": {"channel": "MoS2", "host": "Mg", "guest": "Ta", "share": 0.3, "nitrogen": 0}, "what": "one periodic stack of amorphous Mg₀.₇Ta₀.₃O₁.₄₅ and monolayer MoS₂, with two interfaces", "formula": "Mg37Mo12Ta16H8O81S24", "method": "A stack is periodic, with one perfect trigonal prismatic sheet of 12 formula units between the two faces of a film of the insulator. The film was melted and quenched alone by the learned potential PET-MAD, with every mass set to 25 u, and four hydrogens on each face, which extra anions balance (two H₂O in an oxide). Restraints kept it within 21 Å, the anions apart, and each hydrogen on an anion near its face. That potential, with D3's dispersion, laid the sheet on the film and set the stack's height. Then r²SCAN+rVV10 relaxed its atoms for up to about eight steps at Γ, and r²SCAN at one other k-point lined up the sheet and the film's middle by the potentials at their atoms. The insulator's edges are medians over 6 cells of the glass alone, which PET-MAD quenched and r²SCAN relaxed. They are from PBE0 with 1/ε∞ of exact exchange, in one snapshot of PET-MAD's zero-point and 300 K vibrations. The sheet is cut from the 2H crystal, as r²SCAN+rVV10 relaxes that. Its edges are the free sheet's in HSE06, each moved as spin–orbit coupling moves r²SCAN's. The code is our DFT code, but for the crystal, the spin–orbit shifts and the glass's ε∞, which are VASP's.", "check_against_measurements": {"summary": "This method failed its check, against 20 barriers for holes by photoemission on MoS₂ and WS₂ of one or more layers. A change of insulator was 1.31 eV off (root mean square), where 0.5 was allowed and predicting no change gives 1.28. The values were 1.0 eV off, and the worst, one each of TiO₂ and ZnO, 2.5 eV. Three changes of channel on silica were 0.95 eV off, against 0.57. Six conduction edges by internal photoemission were from 0.4 eV too low to 1.4 eV too high. These figures are from before hydrogen was tethered to the anions in the melt. The channel's gap, which the barrier for electrons subtracts, is unchecked, as are the density, the permittivity and the bonds.", "properties": {}}, "caveats": ["The barriers rest on the dipoles of the film's faces, which the potential and the assumed amount of hydrogen set, and the standard errors leave that out. The potential feels no long-range field, and nothing keeps a film unpolarised. So a stack's barriers are for the film's middle, between faces whose own can differ by 2 eV. An insulator that is grown on a sheet may meet it quite differently, and its screening of the sheet's gap isn't included.", "A stack has a gap if r²SCAN gives it over 0.3 eV at its one k-point. The others are averaged in, and the mean is unsound if they are the majority.", "By our own rule, a cell is partly crystallised if its cations' strongest Bragg peak is over half a perfect crystal's. Glassy ones have 0.15 to 0.4 of it, and some lie between.", "The hybrid's gaps of these glasses can miss those of real films by about 2 eV either way. Silica's is 9.9 eV against a measured 8.9 (Afanas'ev and Stesmans, 2000).", "The quick quench leaves defects in some films, such as molecules of water, or silicon with under four anions."], "this_stack": {"electron_barrier_ev": 3.26, "hole_barrier_ev": 0.895, "r2scan_gap_at_one_k_point_ev": 1.764}, "mean_of_all_stacks": {"electron_barrier_ev": 2.733, "hole_barrier_ev": 1.422, "percent_with_a_gap": 100.0}, "partly_crystallised": false, "strongest_bragg_peak_of_the_cations": 0.337, "closest_pair_across_without_hydrogen": {"atoms": "S–O", "angstrom": 2.85}, "hydrogens_on_no_anion": 0, "oxygens_with_two_or_more_hydrogens": 1, "quench_ps": 14.7, "structure_from_learned_potential": {"lattice_angstrom": [[11.0, 0.0, 0.0], [-5.5, 9.526, 0.0], [0.0, 0.0, 25.509]], "sites_fractional": [["Mo", 0.1604, 0.6674, 0.0544], ["S", 0.8269, 0.3333, 0.9937], ["S", 0.8262, 0.3334, 0.1153], ["Mo", 0.326, 0.0001, 0.0543], ["S", 0.9937, 0.6663, 0.9928], ["S", 0.9943, 0.6695, 0.1145], ["Mo", 0.1569, 0.165, 0.0555], ["S", 0.8256, 0.8346, 0.9927], ["S", 0.8269, 0.8363, 0.1131], ["Mo", 0.3257, 0.5007, 0.0557], ["S", 0.9938, 0.1684, 0.9938], ["S", 0.9912, 0.1667, 0.1161], ["Mo", 0.4932, 0.8347, 0.0546], ["S", 0.1604, 0.5002, 0.9942], ["S", 0.1593, 0.5015, 0.1162], ["Mo", 0.4922, 0.3326, 0.0553], ["S", 0.1607, 0.0023, 0.9931], ["S", 0.1582, 0.9982, 0.1148], ["Mo", 0.6586, 0.667, 0.0538], ["S", 0.3226, 0.3313, 0.9962], ["S", 0.3254, 0.3326, 0.1166], ["Mo", 0.826, 0.003, 0.0538], ["S", 0.4911, 0.6666, 0.9939], ["S", 0.4944, 0.6689, 0.1157], ["Mo", 0.6592, 0.1667, 0.0545], ["S", 0.3268, 0.834, 0.9935], ["S", 0.3264, 0.8345, 0.1154], ["Mo", 0.827, 0.5005, 0.0543], ["S", 0.4926, 0.1675, 0.9938], ["S", 0.4922, 0.166, 0.1157], ["Mo", 0.9939, 0.8343, 0.053], ["S", 0.6592, 0.4993, 0.9939], ["S", 0.6601, 0.5019, 0.1152], ["Mo", 0.9935, 0.3337, 0.055], ["S", 0.6588, 0.0012, 0.9932], ["S", 0.6599, 0.0014, 0.1153], ["O", 0.9859, 0.5015, 0.6207], ["O", 0.2321, 0.1551, 0.345], ["Mg", 0.9485, 0.7031, 0.8162], ["Mg", 0.0533, 0.2359, 0.5508], ["O", 0.3642, 0.8202, 0.513], ["O", 0.655, 0.7846, 0.7109], ["O", 0.1186, 0.8087, 0.3873], ["O", 0.9582, 0.0231, 0.558], ["O", 0.0278, 0.7641, 0.2931], ["Mg", 0.7946, 0.9508, 0.3255], ["O", 0.8479, 0.7446, 0.7609], ["O", 0.4183, 0.4446, 0.5948], ["O", 0.7453, 0.2585, 0.2898], ["Ta", 0.1505, 0.0982, 0.8114], ["Mg", 0.1107, 0.4872, 0.4929], ["O", 0.7873, 0.6797, 0.8606], ["O", 0.5051, 0.3744, 0.3926], ["Mg", 0.6124, 0.5895, 0.5714], ["O", 0.2361, 0.5218, 0.8086], ["O", 0.1727, 0.6283, 0.7168], ["O", 0.5967, 0.8363, 0.3069], ["O", 0.5457, 0.94, 0.6631], ["O", 0.9426, 0.9175, 0.6597], ["O", 0.2726, 0.6588, 0.3246], ["O", 0.0625, 0.9147, 0.8509], ["Mg", 0.2408, 0.491, 0.2852], ["O", 0.3087, 0.2113, 0.6727], ["O", 0.5565, 0.1476, 0.3783], ["O", 0.5747, 0.342, 0.6198], ["Mg", 0.5182, 0.7383, 0.6515], ["O", 0.5243, 0.5988, 0.8054], ["Mg", 0.56, 0.4601, 0.3211], ["Mg", 0.7294, 0.3581, 0.7529], ["O", 0.4126, 0.5217, 0.3276], ["O", 0.816, 0.7391, 0.227], ["O", 0.197, 0.8767, 0.7003], ["O", 0.6467, 0.7772, 0.5911], ["Ta", 0.8766, 0.4421, 0.287], ["Ta", 0.4687, 0.725, 0.3545], ["O", 0.8617, 0.8257, 0.3597], ["O", 0.1423, 0.7281, 0.8068], ["Mg", 0.1037, 0.6918, 0.6533], ["O", 0.0423, 0.1659, 0.8352], ["Mg", 0.0159, 0.2376, 0.2902], ["O", 0.8094, 0.6156, 0.429], ["Mg", 0.5499, 0.2412, 0.5524], ["Mg", 0.2475, 0.8139, 0.45], ["Mg", 0.6108, 0.5066, 0.8449], ["O", 0.4811, 0.0575, 0.5839], ["O", 0.5053, 0.3406, 0.4965], ["O", 0.815, 0.7944, 0.5003], ["Mg", 0.82, 0.3094, 0.505], ["O", 0.8014, 0.0489, 0.3903], ["Ta", 0.2753, 0.1901, 0.2738], ["Ta", 0.6368, 0.9919, 0.7313], ["Mg", 0.1476, 0.0045, 0.3987], ["Ta", 0.8093, 0.7461, 0.6896], ["Mg", 0.1292, 0.5224, 0.3791], ["Ta", 0.2764, 0.8534, 0.7606], ["O", 0.6615, 0.9201, 0.4827], ["O", 0.0813, 0.8195, 0.4948], ["O", 0.0631, 0.2769, 0.6279], ["Mg", 0.2537, 0.4728, 0.6211], ["Mg", 0.4071, 0.6219, 0.754], ["O", 0.906, 0.5046, 0.7918], ["Ta", 0.9199, 0.6928, 0.3566], ["Mg", 0.3463, 0.4469, 0.8397], ["O", 0.816, 0.1058, 0.6956], ["O", 0.3175, 0.0586, 0.4435], ["O", 0.2813, 0.3711, 0.4495], ["Mg", 0.2933, 0.352, 0.3768], ["Ta", 0.36, 0.8608, 0.5834], ["O", 0.4524, 0.8524, 0.4017], ["O", 0.1051, 0.3362, 0.3596], ["Ta", 0.4634, 0.3864, 0.6682], ["Mg", 0.7011, 0.776, 0.795], ["O", 0.0223, 0.035, 0.4411], ["Mg", 0.0913, 0.0074, 0.5093], ["O", 0.8462, 0.5147, 0.2216], ["O", 0.3712, 0.9755, 0.2871], ["O", 0.4654, 0.4556, 0.897], ["O", 0.0319, 0.4235, 0.2677], ["O", 0.5578, 0.3742, 0.7293], ["Mg", 0.4562, 0.7273, 0.4713], ["O", 0.9719, 0.2784, 0.486], ["Mg", 0.5913, 0.5436, 0.4426], ["O", 0.0014, 0.3377, 0.7453], ["Mg", 0.9328, 0.1361, 0.7651], ["Ta", 0.902, 0.664, 0.4967], ["O", 0.7933, 0.5845, 0.56], ["Ta", 0.343, 0.3855, 0.5181], ["O", 0.3073, 0.0211, 0.791], ["Mg", 0.9513, 0.3334, 0.6686], ["O", 0.7521, 0.3126, 0.574], ["O", 0.626, 0.3398, 0.8259], ["Ta", 0.4934, 0.2155, 0.4332], ["O", 0.772, 0.335, 0.6795], ["O", 0.2248, 0.1966, 0.5365], ["Ta", 0.7584, 0.9175, 0.5435], ["Mg", 0.1495, 0.0229, 0.6803], ["O", 0.076, 0.07, 0.745], ["O", 0.232, 0.6195, 0.4408], ["Mg", 0.8116, 0.8894, 0.4298], ["O", 0.7636, 0.5405, 0.3166], ["Ta", 0.0818, 0.5162, 0.7742], ["O", 0.1877, 0.8355, 0.5966], ["O", 0.2131, 0.4443, 0.5437], ["O", 0.2133, 0.3139, 0.2561], ["O", 0.5083, 0.5852, 0.5042], ["O", 0.5773, 0.6967, 0.4065], ["Mg", 0.4625, 0.2156, 0.7794], ["Mg", 0.2186, 0.8068, 0.3202], ["Mg", 0.6588, 0.1329, 0.624], ["O", 0.766, 0.0644, 0.5848], ["O", 0.6693, 0.5828, 0.6504], ["O", 0.9099, 0.6465, 0.6717], ["Mg", 0.9907, 0.1917, 0.4205], ["O", 0.6019, 0.1325, 0.754], ["O", 0.4371, 0.8276, 0.7588], ["O", 0.9635, 0.5259, 0.3548], ["O", 0.7433, 0.9735, 0.7884], ["Mg", 0.5438, 0.1509, 0.3035], ["Mg", 0.9185, 0.0759, 0.6354], ["Ta", 0.7954, 0.4681, 0.6251], ["O", 0.4733, 0.2825, 0.2772], ["O", 0.946, 0.0445, 0.2777], ["O", 0.6273, 0.1923, 0.4749], ["Mg", 0.6322, 0.0363, 0.4225], ["O", 0.1891, 0.0319, 0.2338], ["O", 0.3387, 0.6948, 0.6177], ["O", 0.3948, 0.5238, 0.6871], ["O", 0.3253, 0.2652, 0.8133], ["Mg", 0.9927, 0.9052, 0.2548], ["O", 0.9467, 0.5193, 0.4932], ["H", 0.7703, 0.748, 0.1961], ["H", 0.8226, 0.6526, 0.2229], ["H", 0.3335, 0.9754, 0.2528], ["H", 0.8698, 0.4902, 0.1883], ["H", 0.0017, 0.9118, 0.8787], ["H", 0.7919, 0.7001, 0.8975], ["H", 0.4366, 0.3769, 0.9195], ["H", 0.6589, 0.3024, 0.8528]]}, "structure_after_r2scan": {"lattice_angstrom": [[11.0, 0.0, 0.0], [-5.5, 9.526, 0.0], [0.0, 0.0, 25.509]], "sites_fractional": [["Mo", 0.1327, 0.708, 0.0448], ["S", 0.7988, 0.3749, 0.9841], ["S", 0.7988, 0.3734, 0.1059], ["Mo", 0.2983, 0.041, 0.0453], ["S", 0.9655, 0.7077, 0.9837], ["S", 0.9675, 0.7089, 0.1062], ["Mo", 0.1314, 0.2076, 0.0458], ["S", 0.7988, 0.8748, 0.9839], ["S", 0.7993, 0.8754, 0.1062], ["Mo", 0.2987, 0.5409, 0.0454], ["S", 0.9659, 0.208, 0.9839], ["S", 0.9649, 0.2078, 0.1068], ["Mo", 0.4654, 0.8745, 0.0451], ["S", 0.1324, 0.5408, 0.9838], ["S", 0.1322, 0.5413, 0.1064], ["Mo", 0.4655, 0.3749, 0.0455], ["S", 0.1322, 0.0421, 0.984], ["S", 0.1315, 0.0406, 0.1066], ["Mo", 0.6322, 0.708, 0.0454], ["S", 0.2977, 0.3737, 0.9846], ["S", 0.2986, 0.3745, 0.1069], ["Mo", 0.7988, 0.0419, 0.0451], ["S", 0.4655, 0.7072, 0.9839], ["S", 0.4653, 0.708, 0.1065], ["Mo", 0.6314, 0.2073, 0.0451], ["S", 0.299, 0.8749, 0.9837], ["S", 0.2988, 0.8745, 0.1064], ["Mo", 0.7997, 0.542, 0.0457], ["S", 0.4649, 0.2081, 0.9841], ["S", 0.4649, 0.2073, 0.1066], ["Mo", 0.9659, 0.8747, 0.045], ["S", 0.6335, 0.542, 0.985], ["S", 0.6325, 0.5417, 0.1069], ["Mo", 0.966, 0.3743, 0.0451], ["S", 0.632, 0.0413, 0.9838], ["S", 0.6317, 0.0411, 0.1064], ["O", 0.0107, 0.4906, 0.6264], ["O", 0.2443, 0.1459, 0.3478], ["Mg", 0.9394, 0.6931, 0.8202], ["Mg", 0.0625, 0.2218, 0.5546], ["O", 0.3875, 0.8154, 0.5208], ["O", 0.6641, 0.7954, 0.7141], ["O", 0.1305, 0.7988, 0.3913], ["O", 0.9701, 0.0092, 0.5608], ["O", 0.0431, 0.7571, 0.2957], ["Mg", 0.8115, 0.9425, 0.3269], ["O", 0.8451, 0.7356, 0.7626], ["O", 0.4221, 0.4238, 0.6001], ["O", 0.7568, 0.2575, 0.2891], ["Ta", 0.1503, 0.0911, 0.8148], ["Mg", 0.1212, 0.4787, 0.4983], ["O", 0.7609, 0.657, 0.8542], ["O", 0.5194, 0.3683, 0.3973], ["Mg", 0.6206, 0.5782, 0.575], ["O", 0.2195, 0.5071, 0.8202], ["O", 0.1735, 0.6111, 0.7245], ["O", 0.6123, 0.8287, 0.3101], ["O", 0.5447, 0.918, 0.6591], ["O", 0.9506, 0.9095, 0.6638], ["O", 0.2872, 0.6528, 0.3297], ["O", 0.0516, 0.9002, 0.8529], ["Mg", 0.2506, 0.479, 0.2927], ["O", 0.3461, 0.201, 0.6918], ["O", 0.5648, 0.1393, 0.3784], ["O", 0.6041, 0.3618, 0.6272], ["Mg", 0.5344, 0.7164, 0.6524], ["O", 0.5073, 0.5917, 0.802], ["Mg", 0.5744, 0.4521, 0.3249], ["Mg", 0.7302, 0.3371, 0.7542], ["O", 0.4283, 0.5153, 0.3319], ["O", 0.8483, 0.7434, 0.2196], ["O", 0.1843, 0.8601, 0.7077], ["O", 0.6481, 0.7703, 0.5863], ["Ta", 0.8924, 0.4393, 0.2878], ["Ta", 0.4843, 0.7183, 0.3581], ["O", 0.8729, 0.8161, 0.3624], ["O", 0.1362, 0.7162, 0.8127], ["Mg", 0.1079, 0.683, 0.6602], ["O", 0.0364, 0.1491, 0.8418], ["Mg", 0.0288, 0.2292, 0.2947], ["O", 0.8284, 0.6057, 0.4317], ["Mg", 0.5495, 0.2381, 0.5627], ["Mg", 0.2674, 0.8109, 0.4569], ["Mg", 0.598, 0.4767, 0.8199], ["O", 0.4905, 0.0551, 0.59], ["O", 0.515, 0.3251, 0.501], ["O", 0.8223, 0.7787, 0.501], ["Mg", 0.8283, 0.2946, 0.5054], ["O", 0.8239, 0.0484, 0.3901], ["Ta", 0.2866, 0.1809, 0.2763], ["Ta", 0.6326, 0.9735, 0.7296], ["Mg", 0.1638, 0.9967, 0.4023], ["Ta", 0.8118, 0.7386, 0.6918], ["Mg", 0.1424, 0.5193, 0.3843], ["Ta", 0.2709, 0.844, 0.767], ["O", 0.6827, 0.9171, 0.4808], ["O", 0.0949, 0.8084, 0.5007], ["O", 0.0714, 0.2594, 0.633], ["Mg", 0.2578, 0.4605, 0.624], ["Mg", 0.3806, 0.6093, 0.7541], ["O", 0.8965, 0.4942, 0.7961], ["Ta", 0.934, 0.6853, 0.3598], ["Mg", 0.3471, 0.4424, 0.8422], ["O", 0.8153, 0.0948, 0.6965], ["O", 0.3321, 0.0455, 0.4471], ["O", 0.2762, 0.3392, 0.4533], ["Mg", 0.3114, 0.3454, 0.3807], ["Ta", 0.3841, 0.8522, 0.5925], ["O", 0.4672, 0.8456, 0.4052], ["O", 0.1264, 0.3367, 0.3618], ["Ta", 0.4771, 0.3909, 0.6742], ["Mg", 0.6904, 0.7654, 0.7967], ["O", 0.0362, 0.0238, 0.445], ["Mg", 0.1077, 0.9977, 0.5135], ["O", 0.8702, 0.5177, 0.2212], ["O", 0.3805, 0.9708, 0.2889], ["O", 0.4847, 0.4375, 0.889], ["O", 0.0448, 0.4146, 0.2701], ["O", 0.5845, 0.403, 0.737], ["Mg", 0.47, 0.7198, 0.4759], ["O", 0.9842, 0.2678, 0.4894], ["Mg", 0.6124, 0.5405, 0.4459], ["O", 0.9916, 0.3229, 0.7543], ["Mg", 0.9251, 0.1218, 0.7723], ["Ta", 0.9147, 0.6559, 0.501], ["O", 0.8059, 0.5781, 0.5653], ["Ta", 0.3504, 0.3693, 0.5204], ["O", 0.302, 0.0123, 0.7965], ["Mg", 0.9628, 0.315, 0.6767], ["O", 0.758, 0.2974, 0.5745], ["O", 0.6077, 0.2989, 0.8204], ["Ta", 0.5076, 0.2051, 0.4361], ["O", 0.7868, 0.3249, 0.6811], ["O", 0.2399, 0.1821, 0.5431], ["Ta", 0.7723, 0.9116, 0.5427], ["Mg", 0.1596, 0.0231, 0.6866], ["O", 0.0742, 0.0656, 0.7489], ["O", 0.2453, 0.6125, 0.4469], ["Mg", 0.8275, 0.8851, 0.4312], ["O", 0.7782, 0.5361, 0.3181], ["Ta", 0.0722, 0.5039, 0.7825], ["O", 0.2097, 0.8228, 0.6053], ["O", 0.2212, 0.4275, 0.5472], ["O", 0.2274, 0.3069, 0.2595], ["O", 0.514, 0.5657, 0.5068], ["O", 0.59, 0.6882, 0.4107], ["Mg", 0.448, 0.1995, 0.766], ["Mg", 0.2342, 0.8014, 0.324], ["Mg", 0.6708, 0.1195, 0.6264], ["O", 0.7794, 0.0577, 0.585], ["O", 0.6455, 0.6019, 0.6555], ["O", 0.8974, 0.6284, 0.6698], ["Mg", 0.0138, 0.1872, 0.4242], ["O", 0.5861, 0.1133, 0.7438], ["O", 0.4308, 0.8185, 0.7599], ["O", 0.9765, 0.5176, 0.3564], ["O", 0.7322, 0.9678, 0.792], ["Mg", 0.5558, 0.1465, 0.304], ["Mg", 0.9211, 0.0606, 0.6378], ["Ta", 0.8213, 0.4508, 0.6235], ["O", 0.4847, 0.2785, 0.2794], ["O", 0.9653, 0.0371, 0.28], ["O", 0.6445, 0.1814, 0.4731], ["Mg", 0.6499, 0.0318, 0.4214], ["O", 0.2059, 0.0281, 0.2326], ["O", 0.3526, 0.675, 0.6218], ["O", 0.3826, 0.4977, 0.693], ["O", 0.3217, 0.2609, 0.8113], ["Mg", 0.0127, 0.8987, 0.2561], ["O", 0.955, 0.507, 0.4993], ["H", 0.7818, 0.743, 0.1951], ["H", 0.8476, 0.6519, 0.2181], ["H", 0.3379, 0.9694, 0.2554], ["H", 0.8596, 0.4657, 0.1893], ["H", 0.9814, 0.8997, 0.8759], ["H", 0.7293, 0.6399, 0.8901], ["H", 0.4545, 0.3439, 0.9013], ["H", 0.6179, 0.2529, 0.8505]]}, "definitions": "The barrier for holes is the channel's valence edge less the insulator's, and that for electrons is the insulator's conduction edge less the channel's. By our own rule, the glass's valence edge passes over one filled level for every 20 anions, which in oxides usually puts it 0.2 to 0.7 eV under the highest, and with nitrogen can put it further. Its conduction edge passes over up to as many empty levels that are spread over fewer than ten atoms.", "run_times": ["r²SCAN and HSE06 on the channel in our DFT code, 2 runs (3 to 12 atoms): 8 to 30 s each on 16 vCPUs (AMD EPYC, Intel Xeon).", "melt, quench and vibrations of the glass with PET-MAD, 6 runs (115 atoms): 2,219 to 2,625 s each on 4 vCPUs (AMD EPYC).", "r²SCAN relaxation of the glass in our DFT code, 6 runs (115 atoms): 159 to 523 s each on 16 vCPUs (AMD EPYC).", "levels of the glass in our DFT code, once with HSE06 and twice with dielectric-dependent PBE0, 6 runs (115 atoms): 299 to 588 s each on 16 vCPUs (AMD EPYC).", "melt and quench of the film with PET-MAD, 16 runs (142 atoms): 859 to 3,323 s each on 4 vCPUs (AMD EPYC, Intel Xeon).", "relaxation of the sheet on the film with PET-MAD and D3, 16 runs (178 atoms): 377 to 754 s each on 4 vCPUs (AMD EPYC, Intel Xeon).", "r²SCAN+rVV10 relaxation of the stack in our DFT code, 16 runs (178 atoms): 63 to 123 s each on 16 vCPUs (AMD EPYC)."]}